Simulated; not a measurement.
{"formula": "Sr4CrRuO8", "space_group": "Cmmm", "property": "infrared spectrum", "method": {"name": "r²SCAN+U (U = 1 eV on Cr), from the harmonic vibrations at Γ and the Born charges, with those charges from Berry phases, and with the electronic permittivity in HSE06", "program": "dft", "known_error": "In our tests of r²SCAN on 200 measured infrared and Raman lines of 41 crystals, half of the frequencies were within 1.6% and nine in ten within 7%, soft ones worst, but no intensity was compared with a measurement; none of those tests was on a magnet."}, "notes": ["In our tests HSE06's electronic permittivity was 5% below the measured one in MnO, and 7 to 25% below PBEsol+U's in four oxides.", "By symmetry, the optical modes are 6Ag + 5B1g + 2B2g + 5B3g, seen in Raman spectra alone; 7B1u + 6B2u + 7B3u, seen in infrared spectra alone; and Au, seen in neither.", "Only a few kinds of bond are examined in naming a mode's motion, so it may also stretch others.", "The lines are at their harmonic, transverse frequencies. Stability away from Γ wasn't calculated. Intensities are areas, averaged over directions and for a mole of the formula as it's written. A relative one has the largest as 100, and is null where symmetry forbids the line. Brackets give the direction of the field that is absorbed. Only the main shares of the kinetic energy are given.", "The remaining notes are on the crystal's structure and ground state.", "r²SCAN+U can choose the wrong magnetic order, or give one to a crystal that really has none."], "caution": "Some of these results are doubtful; see the notes after them.", "structure": {"cell": {"a": 5.452, "b": 12.643, "c": 5.449}, "sites": [["Sr", "4i", 0, 0.3531, 0], ["Sr", "4j", 0, 0.1448, 0.5], ["Cr", "2a", 0, 0, 0], ["Ru", "2c", 0.5, 0, 0.5], ["O", "4i", 0, 0.1599, 0], ["O", "4j", 0, 0.3409, 0.5], ["O", "8o", 0.2504, 0, 0.2515]], "relaxed_in": "r²SCAN+U (U = 1 eV on Cr)", "starting_structure": "a guess, made by putting other elements into another crystal's structure, and relaxing or resizing it with learned potentials"}, "values": {"infrared_active_lines": 20, "strongest_line_cm-1": 630, "its_intensity_km_per_mol": 2891, "total_intensity_km_per_mol": 14421, "highest_polar_longitudinal_frequency_cm-1": 763, "lines": [{"frequency_cm-1": 105, "symmetry": "B3g", "relative_intensity": null, "raman_active": true, "kinetic_energy": "Sr 72%, O 28%"}, {"frequency_cm-1": 115, "symmetry": "B1g", "relative_intensity": null, "raman_active": true, "kinetic_energy": "Sr 91%"}, {"frequency_cm-1": 119, "symmetry": "B3u (∥ a)", "relative_intensity": 0, "raman_active": false, "kinetic_energy": "Sr 93%"}, {"frequency_cm-1": 120, "symmetry": "B2g", "relative_intensity": null, "raman_active": true, "kinetic_energy": "O 100%"}, {"frequency_cm-1": 126, "symmetry": "B3g", "relative_intensity": null, "raman_active": true, "kinetic_energy": "Sr 87%"}, {"frequency_cm-1": 129, "symmetry": "B1g", "relative_intensity": null, "raman_active": true, "kinetic_energy": "Sr 78%, O 22%"}, {"frequency_cm-1": 136, "symmetry": "B1u (∥ c)", "relative_intensity": 4, "raman_active": false, "kinetic_energy": "Sr 78%"}, {"frequency_cm-1": 144, "symmetry": "B2u (∥ b)", "relative_intensity": 0, "raman_active": false, "kinetic_energy": "Sr 95%"}, {"frequency_cm-1": 155, "symmetry": "B3g", "relative_intensity": null, "raman_active": true, "kinetic_energy": "O 59%, Sr 41%"}, {"frequency_cm-1": 156, "symmetry": "B3u (∥ a)", "relative_intensity": 21, "raman_active": false, "kinetic_energy": "Sr 48%, O 25%, Ru 15%"}, {"frequency_cm-1": 160, "symmetry": "B1u (∥ c)", "relative_intensity": 16, "raman_active": false, "kinetic_energy": "Sr 61%, O 18%"}, {"frequency_cm-1": 168, "symmetry": "Ag", "relative_intensity": null, "raman_active": true, "kinetic_energy": "Sr 100%"}, {"frequency_cm-1": 199, "symmetry": "B2u (∥ b)", "relative_intensity": 14, "raman_active": false, "kinetic_energy": "Sr 43%, Ru 32%, O 20%"}, {"frequency_cm-1": 204, "symmetry": "Ag", "relative_intensity": null, "raman_active": true, "kinetic_energy": "Sr 100%"}, {"frequency_cm-1": 212, "symmetry": "B1g", "relative_intensity": null, "raman_active": true, "kinetic_energy": "O 70%, Sr 30%"}, {"frequency_cm-1": 237, "symmetry": "B3u (∥ a)", "relative_intensity": 4, "raman_active": false, "kinetic_energy": "O 80%"}, {"frequency_cm-1": 260, "symmetry": "B1u (∥ c)", "relative_intensity": 11, "raman_active": false, "kinetic_energy": "O 78%, Ru 20%"}, {"frequency_cm-1": 261, "symmetry": "B3g", "relative_intensity": null, "raman_active": true, "kinetic_energy": "O 100%"}, {"frequency_cm-1": 263, "symmetry": "B1g", "relative_intensity": null, "raman_active": true, "kinetic_energy": "O 99%"}, {"frequency_cm-1": 263, "symmetry": "B2u (∥ b)", "relative_intensity": 1, "raman_active": false, "kinetic_energy": "Cr 58%, Ru 25%"}, {"frequency_cm-1": 282, "symmetry": "B3u (∥ a)", "relative_intensity": 7, "raman_active": false, "kinetic_energy": "O 88%"}, {"frequency_cm-1": 292, "symmetry": "B1u (∥ c)", "relative_intensity": 2, "raman_active": false, "kinetic_energy": "O 80%, Cr 20%"}, {"frequency_cm-1": 339, "symmetry": "Au", "relative_intensity": null, "raman_active": false, "kinetic_energy": "O 100%"}, {"frequency_cm-1": 362, "symmetry": "B3u (∥ a)", "relative_intensity": 43, "raman_active": false, "kinetic_energy": "O 62%, Cr 35%"}, {"frequency_cm-1": 363, "symmetry": "B1u (∥ c)", "relative_intensity": 42, "raman_active": false, "kinetic_energy": "O 64%, Cr 32%"}, {"frequency_cm-1": 381, "symmetry": "B3g", "relative_intensity": null, "raman_active": true, "kinetic_energy": "O 100%"}, {"frequency_cm-1": 388, "symmetry": "B3u (∥ a)", "relative_intensity": 5, "raman_active": false, "kinetic_energy": "Ru 35%, O 32%, Cr 30%"}, {"frequency_cm-1": 390, "symmetry": "B1g", "relative_intensity": null, "raman_active": true, "kinetic_energy": "O 100%"}, {"frequency_cm-1": 396, "symmetry": "B1u (∥ c)", "relative_intensity": 4, "raman_active": false, "kinetic_energy": "O 40%, Ru 29%, Cr 27%"}, {"frequency_cm-1": 398, "symmetry": "B2u (∥ b)", "relative_intensity": 86, "raman_active": false, "kinetic_energy": "O 63%, Cr 26%", "motion": "stretches Cr–O"}, {"frequency_cm-1": 439, "symmetry": "Ag", "relative_intensity": null, "raman_active": true, "kinetic_energy": "O 100%"}, {"frequency_cm-1": 455, "symmetry": "B2u (∥ b)", "relative_intensity": 0, "raman_active": false, "kinetic_energy": "O 91%"}, {"frequency_cm-1": 477, "symmetry": "B2u (∥ b)", "relative_intensity": 39, "raman_active": false, "kinetic_energy": "O 94%", "motion": "stretches Ru–O"}, {"frequency_cm-1": 487, "symmetry": "Ag", "relative_intensity": null, "raman_active": true, "kinetic_energy": "O 100%", "motion": "stretches Cr–O"}, {"frequency_cm-1": 557, "symmetry": "Ag", "relative_intensity": null, "raman_active": true, "kinetic_energy": "O 100%", "motion": "stretches Ru–O"}, {"frequency_cm-1": 630, "symmetry": "B3u (∥ a)", "relative_intensity": 100, "raman_active": false, "kinetic_energy": "O 90%", "motion": "stretches Ru–O and Cr–O"}, {"frequency_cm-1": 630, "symmetry": "B1u (∥ c)", "relative_intensity": 100, "raman_active": false, "kinetic_energy": "O 90%", "motion": "stretches Ru–O and Cr–O"}, {"frequency_cm-1": 705, "symmetry": "B2g", "relative_intensity": null, "raman_active": true, "kinetic_energy": "O 100%", "motion": "stretches Ru–O and Cr–O"}, {"frequency_cm-1": 788, "symmetry": "Ag", "relative_intensity": null, "raman_active": true, "kinetic_energy": "O 100%", "motion": "stretches Ru–O and Cr–O"}]}, "ground_state": {"method": "r²SCAN+U", "program": "dft", "energy_above_hull_meV_per_atom": 0, "magnetic_order": "ferrimagnetic"}, "notes_on_the_results": {"notes": ["The second strongest line, at 630 cm⁻¹, is 100% as strong as the strongest, so a small error could make them change places.", "The Born charges, as means over directions and each element's atoms, are 2.50 for Sr, 3.01 for Cr, 6.98 for Ru and −2.50 for O. A line's dipole needn't follow from the mean Born charges, since their principal values run from 4.73 to 8.17 for Ru and from −4.91 to −1.22 for O.", "The remaining notes are on the crystal's structure and ground state.", "The crystal has moments on Ru, which has no U, and in our tests on such compounds the gap in r²SCAN+U was typically a third of HSE06's.", "The ground state leaves out spin–orbit coupling, which is strong on Ru, and can change or remove the moments, and with them the order and any gap."]}, "run_times": {"this_property": ["r²SCAN+U finite-difference Γ-point phonons with their ground state (14 atoms, 120 k-points, spin-polarised): 6.1 min on 16 vCPUs (Intel Xeon).", "r²SCAN+U single point with Berry-phase polarisation, 21 runs (14 atoms, 7×7×7 k-mesh, spin-polarised): 10 s to 1.8 min each on 16 vCPUs, summing to 14 min.", "HSE06 single point (14 atoms, 48 k-points, spin-polarised): 43 s on 16 vCPUs (Intel Xeon).", "HSE06 DFPT permittivity and Born charges with their ground state (14 atoms, 48 k-points, further k-points of its own for the field's response, spin-polarised): 5.6 min on 32 vCPUs (Intel Xeon).", "Together these used 8.6 vCPU-hours."]}}